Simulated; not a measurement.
{"formula": "Pt2Cu2Au", "space_group": "Cmmm", "property": "electric field gradients and quadrupole couplings", "method": {"name": "r²SCAN", "program": "dft", "known_error": "These runs use's own PAW data, which differ from the ground state's."}, "notes": ["The gradients are for atoms at rest. Vzz is the tensor's principal value of largest size. A coupling is the size of eQVzz/h, for the isotope's tabulated quadrupole moment Q (Stone, IAEA, INDC(NDS)-0833, 2021).", "Spin–orbit coupling is left out, which can move the gradients at and beside Pt and Au. In our tests it moved some heavy elements' by next to nothing, and Bi's in Bi₂Se₃ by over half.", "We haven't compared a gradient at Pt with measurement, so the known error doesn't cover it."], "caution": "Some of these results are doubtful; see the notes after them.", "structure": {"cell": {"a": 2.735, "b": 19.29, "c": 2.757}, "sites": [["Pt", "4i", 0, 0.19, 0], ["Cu", "4j", 0, 0.4017, 0.5], ["Au", "2a", 0, 0, 0]], "relaxed_in": "r²SCAN", "starting_structure": "a calculated one from the Alexandria database"}, "values": {"sites": {"Pt": {"Vzz_1e21_V_per_m2": 4.55, "asymmetry": 0.41}, "Cu": {"Vzz_1e21_V_per_m2": 0.98, "asymmetry": 0.9, "isotope": "63Cu", "quadrupole_coupling_size_MHz": 5.22, "highest_NQR_line_MHz": 2.94}, "Au": {"Vzz_1e21_V_per_m2": 8.48, "asymmetry": 0.34, "Vzz_axis": "along b", "isotope": "197Au", "quadrupole_coupling_size_MHz": 112, "highest_NQR_line_MHz": 57.1}}}, "ground_state": {"method": "r²SCAN", "program": "dft", "energy_above_hull_meV_per_atom": 103, "magnetic_order": "none"}, "notes_on_the_results": {"notes": ["By Löwdin's projections in the DFT code, Au's d orbitals hold 9.75 electrons, and dxy + dx²−y² − (dxz + dyz)/2 − dz² is −0.02, with z along the axis of Vzz. These counts move charge from anions to cations, so they compare only between sites with like neighbours, and to about 0.03 electron. A positive imbalance makes Vzz more positive, but uneven p orbitals, which aren't counted, often outweigh it.", "The gradient at Pt is what is left of large parts that cancel.", "The gradient at Au is less sure than the known error says. Those of linear gold(I) were 11 to 38% too small, and those of square-planar gold(III) up to 1.9 mm/s off, most of all where the measured one is near zero.", "At Pt and Cu, a coarser mesh of k-points may change the gradient by up to a quarter, or by 0.04 × 10²¹ V/m² where it is small.", "Where the asymmetry is near 1, Vzz's sign and axis say little."]}, "run_times": {"this_property": ["r²SCAN single point with electric field gradients (5 atoms, 5,400 k-points): 57 s on 4 vCPUs (Intel Xeon).", "r²SCAN single point with electric field gradients on a coarser k-mesh as a check (5 atoms, 3,060 k-points): 26 s on 4 vCPUs (Intel Xeon).", "r²SCAN single point (5 atoms, 1,440 k-points): 47 s on 4 vCPUs (Intel Xeon).", "Together these used 8.7 vCPU-minutes."]}}